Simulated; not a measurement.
{"formula": "LaZn2AlSi", "space_group": "Imm2", "property": "orbital make-up of the electronic states", "method": {"name": "r²SCAN, with Löwdin's projections of the states", "program": "our DFT code", "known_error": "In our tests on 61 crystals, our DFT code and VASP agreed within 0.05 eV on a centre and 1 point on a share nine times in ten, but another choice of orbitals often changes a share by 10 to 60% of itself, and typically moves a centre by 0.1 eV, or by 0.3 for an early metal's d and 0.7 for a metal's p."}, "notes": ["Our DFT code projects the states on free atoms' orbitals, made orthogonal by Löwdin's method, and our own script averages over energy, so counts and shares are approximate.", "A shell's centre is the mean energy of the middle 80% of its filled states, over all its element's atoms, and its marks are the means around their 10% and 90% points. Its count includes its share of the bonds, so a formally empty shell has one too.", "In our tests against measurement (in arXiv:1505.05245 and arXiv:2007.11150), r²SCAN put the d states of Zn and Cd 1.6 to 3.2 eV too high.", "Energies are from the Fermi level, and states are counted down to −12 eV, or −17 for La 5d, Zn 3d, Al 3p and Si 3p. A shell may have gaps between its marks, so its centre is a mean and needn't be a level. Weight in a distant band can pull a mark far out, and the centre too.", "Densities of states are of both spins, and are converged to about 5%, except beside narrow peaks and in dips. Those at the Fermi level are averaged over about 0.1 eV, so beside a steep edge they take in its tail.", "The rest of the states lies in shells that aren't named, such as most elements' outer s, or in no orbital, as between the atoms. Most metals' empty p shells aren't projected on, so their neighbours' counts and shares take in part of that weight.", "The d shell of La is wide enough to take in part of the neighbours' states, so its weight in the filled states and at the Fermi level can be too high.", "The f shell of La is empty in the free atom, so its count is mixed in from other states, and its weight in the filled states and at the Fermi level depends much on the projection."], "structure": {"cell": {"a": 4.239, "b": 4.236, "c": 10.611}, "sites": [["La", "2a", 0, 0, 0], ["Zn", "2a", 0, 0, 0.3779], ["Zn", "2b", 0, 0.5, 0.2476], ["Al", "2b", 0, 0.5, 0.7472], ["Si", "2a", 0, 0, 0.6065]], "relaxed_in": "r²SCAN", "starting_structure": "a calculated one from the Alexandria database"}, "values": {"filled_shells": {"La 5d": {"electrons_per_atom": 2.6, "centre_eV": -2.76, "lower_mark_eV": -7.5, "upper_mark_eV": -0.6}, "La 4f": {"electrons_per_atom": 0.2, "centre_eV": -1.92, "lower_mark_eV": -5.6, "upper_mark_eV": -0.2}, "Zn 3d": {"electrons_per_atom": 9.9, "centre_eV": -7.97, "lower_mark_eV": -8.3, "upper_mark_eV": -7.5}, "Al 3p": {"electrons_per_atom": 2.5, "centre_eV": -3.78, "lower_mark_eV": -8.5, "upper_mark_eV": -1.1}, "Si 3p": {"electrons_per_atom": 3.2, "centre_eV": -3.5, "lower_mark_eV": -6.8, "upper_mark_eV": -1.4}}, "states_at_the_fermi_level_per_eV_per_atom": 0.24, "mean_states_per_eV_per_atom_in_ranges_from_the_fermi_level": {"−1.5 to 0 eV": 0.3, "−0.3 to 0 eV": 0.21, "0 to 0.3 eV": 0.38, "0 to 1.5 eV": 0.52}, "shares_at_the_fermi_level_percent": {"La 5d": 29, "Si 3p": 18, "Al 3p": 12, "La 4f": 10, "Zn 3d": 1, "the rest": 29}, "states_at_the_fermi_level_per_eV_per_atom_of_its_element": {"La 5d": 0.36, "La 4f": 0.13, "Zn 3d": 0.008, "Al 3p": 0.15, "Si 3p": 0.22}}, "ground_state": {"method": "r²SCAN", "program": "our DFT code", "energy_above_hull_meV_per_atom": 3, "magnetic_order": "none"}, "notes_on_the_results": {"notes": ["Within 1.5 eV of the Fermi level the density of states, per eV and atom and averaged over about 0.1 eV, is highest (0.93) at the upper end of that range. Within 1.5 eV of the Fermi level it is lowest (0.19) at −0.10 eV."]}, "run_times": {"this_property": ["Our DFT code, r²SCAN single point with density of states (5 atoms, 9×9×9 k-mesh, 17×17×17 k-mesh for the density of states): 23 s on 16 vCPUs (AMD EPYC)."]}}